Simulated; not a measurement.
{"series": "Ions by the loss of X from SrX, in the gas", "what_changes": "the ligand X", "about": "These values are gathered from the members' own records, and the series may have further members that aren't given here. A pair of members is compared in the methods that have both. The methods disagree on it if two put it in opposite orders, each by more than any stated margin, and it's otherwise too close to tell if one is within that margin. Signs are counted likewise. A percentage is null where the mean size is within the margin. Agreement between methods doesn't show that they're right.", "quantities": [{"quantity": "the threshold at 0 K of dissociative attachment, with the electron on what is lost, in eV"}, {"quantity": "the threshold at 0 K of dissociative ionisation, in eV", "methods_and_checks": ["A threshold is the least energy that an electron has to bring for the parts at rest, with no barrier or resonance calculated, and a negative one means that the step gives out energy. Single points in PySCF, in a triple-zeta basis with diffuse functions (quadruple zeta for CCSD(T)), on ωB97X-D3(BJ) structures, with a shared spin–orbit shift and, unless the value is vertical, zero-point energy. A member may never have been made. Each ion has the lowest form that any start reached. Other isomers weren't searched for, and may lie lower. The check that follows covers only the members that are marked as within it. On 16 measured thresholds of dissociative ionisation (of halomethanes, three hydrides and three carbonyls), ωB97M-V is off by a mean of 0.25 eV (2.1%), which passes the limit of 3% that was set beforehand, as do its trends."], "members": [{"member": "e⁻ + SrCp → Sr⁺ + Cp + 2 e⁻ (X = Cp)", "ωB97M-V": 8.63, "PBE0-D3(BJ)": 8.67, "r²SCAN-D4": 8.63, "B2GP-PLYP-D3(BJ)": 8.71, "CCSD(T)": 8.66}, {"member": "e⁻ + Sr(C5Me5) → Sr⁺ + C5Me5 + 2 e⁻ (X = C5Me5, pentamethylcyclopentadienyl)", "ωB97M-V": 8.22, "PBE0-D3(BJ)": 8.26, "r²SCAN-D4": 8.19, "B2GP-PLYP-D3(BJ)": 8.36}, {"member": "e⁻ + Sr(allyl) → Sr⁺ + allyl + 2 e⁻ (X = allyl, allyl)", "ωB97M-V": 7.21, "PBE0-D3(BJ)": 7.25, "r²SCAN-D4": 7.21, "B2GP-PLYP-D3(BJ)": 7.21, "CCSD(T)": 7.18}, {"member": "e⁻ + SrH → Sr⁺ + H + 2 e⁻ (X = H)", "ωB97M-V": 7.41, "PBE0-D3(BJ)": 7.38, "r²SCAN-D4": 7.44, "B2GP-PLYP-D3(BJ)": 7.23, "CCSD(T)": 7.31}, {"member": "e⁻ + SrMe → Sr⁺ + CH3 + 2 e⁻ (X = Me)", "ωB97M-V": 7.1, "PBE0-D3(BJ)": 7.15, "r²SCAN-D4": 7.03, "B2GP-PLYP-D3(BJ)": 7.01, "CCSD(T)": 7.01}, {"member": "e⁻ + SrF → Sr⁺ + F + 2 e⁻ (X = F)", "ωB97M-V": 11.16, "PBE0-D3(BJ)": 11.15, "r²SCAN-D4": 11.3, "B2GP-PLYP-D3(BJ)": 11.13, "CCSD(T)": 11.13}, {"member": "e⁻ + SrCl → Sr⁺ + Cl + 2 e⁻ (X = Cl)", "ωB97M-V": 9.91, "PBE0-D3(BJ)": 9.97, "r²SCAN-D4": 10.04, "B2GP-PLYP-D3(BJ)": 9.92, "CCSD(T)": 9.84}, {"member": "e⁻ + SrBr → Sr⁺ + Br + 2 e⁻ (X = Br)", "ωB97M-V": 9.23, "PBE0-D3(BJ)": 9.39, "r²SCAN-D4": 9.46, "B2GP-PLYP-D3(BJ)": 9.38, "CCSD(T)": 9.23}, {"member": "e⁻ + SrI → Sr⁺ + I + 2 e⁻ (X = I)", "ωB97M-V": 8.46, "PBE0-D3(BJ)": 8.65, "r²SCAN-D4": 8.66, "B2GP-PLYP-D3(BJ)": 8.71, "CCSD(T)": 8.44}, {"member": "e⁻ + Sr(OH) → Sr⁺ + OH + 2 e⁻ (X = OH, hydroxo)", "ωB97M-V": 9.69, "PBE0-D3(BJ)": 9.7, "r²SCAN-D4": 9.75, "B2GP-PLYP-D3(BJ)": 9.7, "CCSD(T)": 9.71}, {"member": "e⁻ + Sr(O2CH) → Sr⁺ + O2CH + 2 e⁻ (X = O2CH, formato)", "ωB97M-V": 10.42, "PBE0-D3(BJ)": 10.3, "r²SCAN-D4": 10.22, "B2GP-PLYP-D3(BJ)": 10.51, "CCSD(T)": 10.48}], "agreement": {"margin": 0.05, "all methods": {"on_each_member's_sign": {"agree": 11, "disagree": 0}, "on_each_pair's_order": {"agree": 53, "disagree": 0, "too_close_to_tell": 2}}, "PBE0-D3(BJ) against ωB97M-V": {"on_each_member's_sign": {"agree": 11, "disagree": 0}, "on_each_pair's_order": {"agree": 54, "disagree": 0, "too_close_to_tell": 1}, "mean_difference": 0.0391, "mean_absolute_difference_as_percent_of_the_mean_size": 0.8, "mean_absolute_difference_in_changes_between_members_as_percent_of_their_mean_size": 5.9}, "r²SCAN-D4 against ωB97M-V": {"on_each_member's_sign": {"agree": 11, "disagree": 0}, "on_each_pair's_order": {"agree": 54, "disagree": 0, "too_close_to_tell": 1}, "mean_difference": 0.0445, "mean_absolute_difference_as_percent_of_the_mean_size": 1.1, "mean_absolute_difference_in_changes_between_members_as_percent_of_their_mean_size": 9.2}, "B2GP-PLYP-D3(BJ) against ωB97M-V": {"on_each_member's_sign": {"agree": 11, "disagree": 0}, "on_each_pair's_order": {"agree": 53, "disagree": 0, "too_close_to_tell": 2}, "mean_difference": 0.0391, "mean_absolute_difference_as_percent_of_the_mean_size": 1.1, "mean_absolute_difference_in_changes_between_members_as_percent_of_their_mean_size": 8.7}, "CCSD(T) against ωB97M-V": {"on_each_member's_sign": {"agree": 10, "disagree": 0}, "on_each_pair's_order": {"agree": 45, "disagree": 0}, "mean_difference": -0.023, "mean_absolute_difference_as_percent_of_the_mean_size": 0.5, "mean_absolute_difference_in_changes_between_members_as_percent_of_their_mean_size": 3.7}}}]}